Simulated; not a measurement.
{"formula": "Ba3Ta2O7", "space_group": "Cmmm", "property": "band gap", "method": {"name": "HSE06, without phonons or spin–orbit coupling, but for the values that name the coupling", "program": "dft", "known_error": "In our tests HSE06 closed several narrow gaps, of up to 0.3 eV, and an optical one of 0.75 eV. A zero can also be false where the real crystal has a lower symmetry."}, "notes": ["The calculation keeps the crystal's symmetry, so it could miss a gap that needs orbitals or charges to order, or atoms to pair."], "caution": "The crystal's structure or ground state is in some doubt; see the notes after the results.", "values": {"band_gap_eV": 0.0, "band_gap_with_spin_orbit_eV": 0.0}, "structure": {"cell": {"a": 4.023, "b": 27.117, "c": 4.025}, "sites": [["Ba", "2a", 0, 0, 0], ["Ba", "4i", 0, 0.158, 0], ["Ta", "4j", 0, 0.4227, 0.5], ["O", "2c", 0.5, 0, 0.5], ["O", "4i", 0, 0.4243, 0], ["O", "4j", 0, 0.0756, 0.5], ["O", "4j", 0, 0.3515, 0.5]], "relaxed_in": "r²SCAN+rVV10", "starting_structure": "a calculated one from the Alexandria database"}, "ground_state": {"method": "r²SCAN+rVV10", "program": "dft", "energy_above_hull_meV_per_atom": 78, "band_gap_eV": 0.0, "band_gap_with_spin_orbit_eV": 0.0, "magnetic_order": "none"}, "notes_on_the_results": {"notes": ["When HSE06 is made self-consistent with spin–orbit coupling, there is still no gap.", "The remaining notes are on the crystal's structure and ground state.", "Another structure of this formula, one from Alexandria in space group I4/mmm, lies 58 meV per atom below the crystal."]}, "run_times": {"this_property": ["HSE06 single point with band energies (12 atoms, 100 k-points, bands at 4 k-points): 28 s on 16 vCPUs (AMD EPYC).", "HSE06 single point (12 atoms, 100 k-points): 23 s on 16 vCPUs (AMD EPYC).", "r²SCAN+SOC single point with band energies (12 atoms, 140 k-points, with a search for the band edges over many further k-points): 18 s on 16 vCPUs (AMD EPYC).", "HSE06+SOC single point with band energies (12 atoms, 100 k-points, bands at 2 k-points): 2.4 min on 32 vCPUs (AMD EPYC).", "r²SCAN single point (12 atoms, 60 k-points): 8 s on 4 vCPUs (AMD EPYC).", "r²SCAN single point (12 atoms, 528 k-points): 11 s on 16 vCPUs (AMD EPYC).", "r²SCAN single point with band energies (12 atoms, 200 k-points, bands at 204 k-points): 20 s on 16 vCPUs (AMD EPYC).", "Together these used 1.8 vCPU-hours."]}}